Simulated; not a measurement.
{"material": "Hf0.5Zr0.5O2 with Si on 3.12% of the cation sites and Ce on 3.12% of the cation sites, stress-free", "series": ["Fluorite oxides with 1 Si on cation sites and 1 Ce on cation sites, in a cell of 32 formula units, stress-free: the host changes", "Hf0.5Zr0.5O2 with 1 Si on cation sites and 1 X on cation sites, in a cell of 32 formula units, stress-free: the element X changes", "Hf0.5Zr0.5O2 with n Si on cation sites and n Ce on cation sites, in a cell of 32 formula units, stress-free: the number n changes"], "method": "Plane-wave PAW DFT in our DFT code, with static nuclei, in a neutral periodic cell of 32 formula units, Hf15Zr15SiCeO64. Structures were searched with the learned potential PET-MAD, which also proposed the steps, and relaxed on r²SCAN+rVV10's forces at the k-point (¼, ¼, ¼). Values in r²SCAN, PBEsol and LDA are each relaxed again in that functional, on its own lattice, and HSE06's are single points on the r²SCAN+rVV10 structures. Energies, gaps and charges are taken on four k-points that include Γ, after a search for lower electronic states, which also tries spin in the main method, and in the others if the gap is narrow. A gap is between the last filled and the first empty level there, a defect's included. The smooth cutoff is centred at 570 eV, or 510 eV in HSE06. The cell's edges are free and its angles held, but for the monoclinic phase's own. The polar phase's long axis is a, its polar and spacer layers alternate along b, and its polar axis is c. Space groups are those of the pure oxides. Each phase was tested for a plateau by relaxing its atoms further, towards 0.001 eV/Å, and then its cell if they moved, and any fall of over 0.5 meV per formula unit was kept. The cations are in one fixed quasi-random arrangement. Coordinations are Hoppe's effective ones, with their weighted bond lengths. The search for the tetragonal phase leans against forms in which Hf and Zr lose their eighth bond, and of two searches for a sevenfold phase, one that keeps it whole is preferred to one that half collapses. Two cells' levels are lined up by the mean electrostatic potential at their O atoms. There is no vibrational, surface or interface energy.", "known_errors": ["The checks against measurements give mean differences, for r²SCAN+rVV10 unless another method is named. Our marks were set beforehand. A value's is in brackets, and changes between compositions or stresses have to be within 50% of their size, with 80% going the right way.", "The polar phase's lattice constants, against measured ones of HfO2 with Ce, Y or Zr and of ZrO2: 0.6% off on 16 values (mark 1%). This met our marks.", "The HSE06 gap, against a film of Hf0.5Zr0.5O2: 6% too high on 1 value (mark 10%). This met our marks.", "The tetragonal phase's energy over the monoclinic's at 0 K, against the heats of that change in hot HfO2 and ZrO2: 28% too high on 2 values (mark 30%); the change is 98% off. This missed our marks.", "Whether the dopants with which one lab found a high remanent polarisation (Y, La, Sr, Ba, Nd, Sm and Er) favour polar over monoclinic HfO2, at 6.25%, more than those with a low one (Al, Ga, In, Mg, Co and Ni): 42 of 42 pairs go the right way. This met our marks. The order within either group wasn't tested.", "Which way HfO2's phases move with more Y, Sr, Ba, Mg or Ce, against experiment: 5 of 6 go the right way. This met our marks. The wrong one is Mg's.", "Other dopants weren't checked, nor the effects of vacancies or strain.", "VASP's r²SCAN+rVV10 differs by 6% on 23 energies (of 36 meV per formula unit on average).", "In undoped crystals, on 33 energies (of 47 meV per formula unit on average), the differences from the RPA are 6% for r²SCAN+rVV10, 33% for r²SCAN, 13% for PBEsol, 35% for LDA and 50% for HSE06.", "A doped cell's stress-free phases are searched twice, the second time harder. So a lower form may remain.", "Another quasi-random arrangement of the dopants changed 84 energies between phases by 24% on average, and 28 meV per formula unit at most."], "doubts": ["Some of these results are doubtful; see the notes after them."], "energy_over_the_polar_phase_meV_per_formula_unit": {"monoclinic (P2₁/c)": {"r²SCAN+rVV10": -25.8, "r²SCAN": -46.2, "PBEsol": -42.7, "HSE06": -61.8, "methods_agree_on_the_sign": "yes"}, "antipolar orthorhombic (Pbca)": {"r²SCAN+rVV10": 4.3, "r²SCAN": 7.9, "PBEsol": 4.7, "HSE06": 9.2, "methods_agree_on_the_sign": "yes"}, "tetragonal (P4₂/nmc)": {"r²SCAN+rVV10": -3.5, "r²SCAN": -4.7, "PBEsol": -1.9, "HSE06": -7.2, "methods_agree_on_the_sign": "too close to tell"}, "non-polar orthorhombic (Pbcn)": {"r²SCAN+rVV10": 75.2, "r²SCAN": 39.1, "PBEsol": 71.1, "HSE06": 15.6, "methods_agree_on_the_sign": "yes among these, but there is no value in LDA"}}, "lowest_of_these": {"r²SCAN+rVV10": "monoclinic", "r²SCAN": "monoclinic", "PBEsol": "monoclinic", "HSE06": "monoclinic"}, "r²SCAN+rVV10_over_the_polar_phase_in_two_other_quasi_random_arrangements_searched_once_meV_per_formula_unit": [{"monoclinic": -32.5, "antipolar": -1.8, "tetragonal": -12.1, "Pbcn": 58.6}, {"monoclinic": -34.3, "antipolar": -0.1, "tetragonal": -6.5}], "changes": {"from": "Hf0.5Zr0.5O2, stress-free", "the monoclinic (P2₁/c) phase's energy over the polar phase's, in meV per formula unit": {"r²SCAN+rVV10": 13.1, "r²SCAN": 9.5, "PBEsol": 13.7, "HSE06": 3.8, "methods_agree_on_the_sign": "yes"}, "the antipolar orthorhombic (Pbca) phase's energy over the polar phase's, in meV per formula unit": {"r²SCAN+rVV10": 21.1, "r²SCAN": 20.9, "PBEsol": 18.7, "HSE06": 19.7, "methods_agree_on_the_sign": "yes"}, "the non-polar orthorhombic (Pbcn) phase's energy over the polar phase's, in meV per formula unit": {"r²SCAN+rVV10": -13.1, "r²SCAN": -7.4, "PBEsol": -14.4, "HSE06": -3.9, "methods_agree_on_the_sign": "yes among these, but there is no value in LDA"}, "the polar phase's gap, in eV": {"r²SCAN+rVV10": -2.26, "r²SCAN": -2.31, "PBEsol": -1.98, "HSE06": -1.76, "methods_agree_on_the_sign": "yes"}, "the polar phase's last filled and first empty levels, in eV": {"HSE06": [0.05, -1.71]}}, "phases": {"polar orthorhombic (Pca2₁)": {"search": "PET-MAD relaxed 67 starts, of which 66 kept this phase, and r²SCAN+rVV10 refined 6.", "r²SCAN+rVV10": {"a_b_c_A": [5.251, 5.036, 5.074], "volume_per_cation_site_A3": 33.54, "by_element": {"Si": {"coordination": 4.7, "bond_A": 1.761, "bader_charge_e": 3.27}, "Hf": {"coordination": 6.7, "bond_A": 2.129, "bader_charge_e": 2.73}, "Zr": {"coordination": 6.7, "bond_A": 2.146, "bader_charge_e": 2.69}, "Ce": {"coordination": 6.7, "bond_A": 2.263, "bader_charge_e": 2.41}, "O": {"coordination": 3.3, "bond_A": 2.115, "bader_charge_e": -1.36}}, "mean_anion_shifts_from_fluorite_A": {"tetragonal_along_a": 0.352, "polar_along_c": 0.272, "antipolar_along_c": 0.305}, "rms_shift_from_the_pure_phase_A": 0.14}, "r²SCAN": {"a_b_c_A": [5.267, 5.048, 5.09]}, "PBEsol": {"a_b_c_A": [5.243, 5.031, 5.067]}, "gap_eV": {"r²SCAN+rVV10": 2.32, "r²SCAN": 2.27, "PBEsol": 2.05, "HSE06": 3.96}}, "monoclinic (P2₁/c)": {"search": "PET-MAD relaxed 67 starts, of which 67 kept this phase, and r²SCAN+rVV10 refined 4.", "r²SCAN+rVV10": {"a_b_c_A": [5.341, 5.147, 5.168], "angles_deg": [90.0, 90.0, 99.7], "volume_per_cation_site_A3": 35.01, "by_element": {"Si": {"coordination": 4.0, "bond_A": 1.672, "bader_charge_e": 3.29}, "Hf": {"coordination": 6.6, "bond_A": 2.127, "bader_charge_e": 2.72}, "Zr": {"coordination": 6.6, "bond_A": 2.134, "bader_charge_e": 2.68}, "Ce": {"coordination": 6.5, "bond_A": 2.241, "bader_charge_e": 2.41}, "O": {"coordination": 3.2, "bond_A": 2.106, "bader_charge_e": -1.36}}}, "r²SCAN": {"a_b_c_A": [5.357, 5.162, 5.177], "angles_deg": [90.0, 90.0, 99.8]}, "PBEsol": {"a_b_c_A": [5.326, 5.139, 5.171], "angles_deg": [90.0, 90.0, 100.0]}, "gap_eV": {"r²SCAN+rVV10": 2.47, "r²SCAN": 2.43, "PBEsol": 2.2, "HSE06": 4.1}, "last_filled_and_first_empty_levels'_shifts_from_the_polar_phase_eV": {"HSE06": [0.02, 0.16]}}, "antipolar orthorhombic (Pbca)": {"search": "PET-MAD relaxed 51 starts, of which 51 kept this phase, and r²SCAN+rVV10 refined 5.", "r²SCAN+rVV10": {"a_b_c_A": [5.232, 5.015, 5.078], "volume_per_cation_site_A3": 33.31, "by_element": {"Si": {"coordination": 4.7, "bond_A": 1.767, "bader_charge_e": 3.27}, "Hf": {"coordination": 6.8, "bond_A": 2.134, "bader_charge_e": 2.73}, "Zr": {"coordination": 6.8, "bond_A": 2.147, "bader_charge_e": 2.69}, "Ce": {"coordination": 6.7, "bond_A": 2.255, "bader_charge_e": 2.41}, "O": {"coordination": 3.3, "bond_A": 2.119, "bader_charge_e": -1.36}}}, "r²SCAN": {"a_b_c_A": [5.242, 5.029, 5.093]}, "PBEsol": {"a_b_c_A": [5.226, 5.01, 5.07]}, "gap_eV": {"r²SCAN+rVV10": 2.35, "r²SCAN": 2.31, "PBEsol": 2.1, "HSE06": 3.99}, "last_filled_and_first_empty_levels'_shifts_from_the_polar_phase_eV": {"HSE06": [0.06, 0.09]}}, "tetragonal (P4₂/nmc)": {"search": "PET-MAD relaxed 51 starts, of which 51 kept this phase, and r²SCAN+rVV10 refined 4.", "r²SCAN+rVV10": {"a_b_c_A": [5.216, 5.075, 5.075], "volume_per_cation_site_A3": 33.59, "by_element": {"Si": {"coordination": 4.0, "bond_A": 1.666, "bader_charge_e": 3.31}, "Hf": {"coordination": 6.5, "bond_A": 2.128, "bader_charge_e": 2.73}, "Zr": {"coordination": 6.5, "bond_A": 2.143, "bader_charge_e": 2.7}, "Ce": {"coordination": 7.7, "bond_A": 2.309, "bader_charge_e": 2.42}, "O": {"coordination": 3.1, "bond_A": 2.109, "bader_charge_e": -1.36}}, "rms_shift_from_the_pure_phase_A": 0.25, "share_of_Hf_and_Zr_with_eight_bonds_of_those_that_vacancies_allow": 0.67}, "r²SCAN": {"a_b_c_A": [5.239, 5.086, 5.087]}, "PBEsol": {"a_b_c_A": [5.203, 5.069, 5.069]}, "gap_eV": {"r²SCAN+rVV10": 2.47, "r²SCAN": 2.42, "PBEsol": 2.19, "HSE06": 4.0}, "last_filled_and_first_empty_levels'_shifts_from_the_polar_phase_eV": {"HSE06": [-0.1, -0.07]}}, "non-polar orthorhombic (Pbcn)": {"search": "PET-MAD relaxed 51 starts, of which 51 kept this phase, and r²SCAN+rVV10 refined 2.", "r²SCAN+rVV10": {"a_b_c_A": [5.632, 4.962, 5.176], "volume_per_cation_site_A3": 36.17, "by_element": {"Si": {"coordination": 5.8, "bond_A": 1.838, "bader_charge_e": 3.3}, "Hf": {"coordination": 5.8, "bond_A": 2.081, "bader_charge_e": 2.73}, "Zr": {"coordination": 5.8, "bond_A": 2.095, "bader_charge_e": 2.7}, "Ce": {"coordination": 5.8, "bond_A": 2.217, "bader_charge_e": 2.43}, "O": {"coordination": 2.8, "bond_A": 2.075, "bader_charge_e": -1.36}}}, "r²SCAN": {"a_b_c_A": [5.697, 4.946, 5.208]}, "PBEsol": {"a_b_c_A": [5.649, 4.949, 5.177]}, "gap_eV": {"r²SCAN+rVV10": 2.54, "r²SCAN": 2.47, "PBEsol": 2.28, "HSE06": 4.27}, "last_filled_and_first_empty_levels'_shifts_from_the_polar_phase_eV": {"HSE06": [-0.27, 0.03]}}}, "r²SCAN+rVV10_structure_of_the_polar_phase": {"cell_A": [[10.502, 0.0, 0.0], [0.0, 10.072, 0.0], [0.0, 0.0, 10.148]], "fractional_positions": {"Si": "0.0269 0.9768 0.0442", "Hf": "0.0162 0.0120 0.4933; 0.9805 0.2406 0.7480; 0.0102 0.5053 0.5077; 0.9808 0.7309 0.2558; 0.2674 0.2408 0.4993; 0.2646 0.7464 0.5044; 0.4866 0.2385 0.2457; 0.4832 0.2451 0.7480; 0.5161 0.5117 0.9954; 0.5167 0.5112 0.5001; 0.4862 0.7421 0.2509; 0.7328 0.0149 0.7457; 0.7658 0.2406 0.9916; 0.7684 0.2424 0.4929; 0.7661 0.7491 0.0054", "Zr": "0.9840 0.2324 0.2369; 0.0151 0.5124 0.9960; 0.9856 0.7505 0.7514; 0.2400 0.0092 0.2494; 0.2257 0.0184 0.7515; 0.2618 0.2395 0.9915; 0.2339 0.5109 0.7494; 0.2627 0.7451 0.0018; 0.5159 0.0105 0.9950; 0.5160 0.0118 0.4993; 0.4822 0.7452 0.7501; 0.7346 0.0054 0.2456; 0.7331 0.5035 0.2477; 0.7359 0.5121 0.7501; 0.7661 0.7447 0.5009", "Ce": "0.2393 0.5002 0.2550", "O": "0.1260 0.1205 0.1088; 0.1199 0.1476 0.3659; 0.1294 0.1475 0.6155; 0.1253 0.1665 0.8602; 0.0629 0.4001 0.1697; 0.1766 0.4094 0.4490; 0.0618 0.4166 0.6894; 0.1873 0.4204 0.9362; 0.1249 0.6509 0.1259; 0.1121 0.6448 0.3835; 0.1318 0.6499 0.6280; 0.1167 0.6539 0.8762; 0.0610 0.9062 0.1904; 0.1846 0.9141 0.4325; 0.0627 0.9181 0.6796; 0.1643 0.9259 0.9526; 0.3859 0.1005 0.1229; 0.3697 0.1084 0.3732; 0.3808 0.1101 0.6235; 0.3673 0.1057 0.8721; 0.3118 0.3194 0.1782; 0.4262 0.3494 0.4188; 0.3161 0.3423 0.6773; 0.4316 0.3429 0.9261; 0.3890 0.6128 0.1204; 0.3714 0.6153 0.3811; 0.3831 0.6095 0.6252; 0.3658 0.6088 0.8751; 0.3138 0.8365 0.1864; 0.4335 0.8445 0.4313; 0.3105 0.8437 0.6849; 0.4246 0.8452 0.9297; 0.6369 0.1430 0.1209; 0.6181 0.1464 0.3712; 0.6329 0.1514 0.6222; 0.6122 0.1476 0.8722; 0.5619 0.4098 0.1754; 0.6781 0.4085 0.4269; 0.5651 0.4140 0.6793; 0.6827 0.4111 0.9274; 0.6349 0.6439 0.1242; 0.6169 0.6448 0.3742; 0.6336 0.6463 0.6247; 0.6148 0.6487 0.8760; 0.5664 0.9084 0.1781; 0.6842 0.9137 0.4309; 0.5632 0.9153 0.6810; 0.6835 0.9120 0.9279; 0.8979 0.0832 0.1028; 0.8691 0.1036 0.3644; 0.8813 0.1068 0.6140; 0.8536 0.1240 0.8566; 0.8134 0.3273 0.1768; 0.9320 0.3404 0.4220; 0.8175 0.3490 0.6663; 0.9286 0.3482 0.9235; 0.8813 0.5990 0.1282; 0.8642 0.6028 0.3787; 0.8845 0.6127 0.6291; 0.8657 0.6229 0.8786; 0.8126 0.8306 0.1913; 0.9346 0.8397 0.4339; 0.8154 0.8443 0.6854; 0.9381 0.8632 0.9586"}}, "notes_on_the_results": {"doubts": ["The cell that is listed as tetragonal is so only on average. It has distorted with the cell's own period, and only 67% of the Hf and Zr that could have eight bonds keep them. An undistorted tetragonal phase would lie higher.", "In LDA, the Pbcn phase relaxed to a structure nearer to the tetragonal phase. It ended 0.16 Å rms from the pure tetragonal phase, with 0 atoms over 0.7 Å from its sites, and 11% of the way to the polar phase."]}, "run_times": ["one phase's search with PET-MAD, and its r²SCAN+rVV10 relaxations in our DFT code, 20 runs (96 atoms): 168 to 770 s each on 8 vCPUs (AMD EPYC, AMD EPYC 9755).", "tighter r²SCAN+rVV10 relaxations of the phases in our DFT code, 14 runs (96 atoms): 69 to 122 s each on 8 vCPUs (AMD EPYC 9755).", "r²SCAN+rVV10 single points in our DFT code, with a search for lower electronic states and Bader charges (96 atoms): 2,266 s on 8 vCPUs (AMD EPYC 9755).", "the phases, bands and saddle relaxed again in r²SCAN, in our DFT code, with steps from PET-MAD (96 atoms): 2,435 s on 8 vCPUs (AMD EPYC 9755).", "tighter r²SCAN relaxations of the phases in our DFT code (96 atoms): 363 s on 8 vCPUs (AMD EPYC 9755).", "r²SCAN single points in our DFT code, with a search for lower electronic states (96 atoms): 1,349 s on 8 vCPUs (AMD EPYC 9755).", "the phases, bands and saddle relaxed again in PBEsol, in our DFT code, with steps from PET-MAD (96 atoms): 1,573 s on 8 vCPUs (AMD EPYC 9755).", "tighter PBEsol relaxations of the phases in our DFT code (96 atoms): 238 s on 8 vCPUs (AMD EPYC 9755).", "PBEsol single points in our DFT code, with a search for lower electronic states (96 atoms): 546 s on 8 vCPUs (AMD EPYC 9755).", "the phases, bands and saddle relaxed again in LDA, in our DFT code, with steps from PET-MAD (96 atoms): 2,276 s on 8 vCPUs (AMD EPYC 9755).", "tighter LDA relaxations of the phases in our DFT code (96 atoms): 182 s on 8 vCPUs (AMD EPYC 9755).", "LDA single points in our DFT code, with a search for lower electronic states (96 atoms): 545 s on 8 vCPUs (AMD EPYC 9755).", "HSE06 single points in our DFT code, with a search for lower electronic states, 2 runs (96 atoms): 104 to 111 s each on one H100.", "r²SCAN+rVV10 single points in our DFT code, with a search for lower electronic states, 3 runs (96 atoms): 308 to 463 s each on 8 vCPUs (AMD EPYC 9755)."]}